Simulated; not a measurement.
{"formula": "Sr2SiO4", "space_group": "Pnma", "property": "core-level binding energy in X-ray photoemission", "of": {"line": "Si 2p3/2"}, "method": {"name": "HSE06 without the valence electrons' spin–orbit coupling, with a core electron taken out of one atom in a supercell of 56 atoms, and the valence electrons relaxed (ΔSCF)", "program": "dft", "known_error": "In our tests without moments, this calculation in HSE06 missed 25 measured lines of B to Ti by 0.45 eV on average, mostly on the low side."}, "notes": ["The hole leaves the supercell charged. The DFT code adds 0.72 eV for its periodic images, with the electrons' permittivity of 3.1 to 3.2 that it gives in r²SCAN.", "Counted from the valence band's top, an energy tells as much of that top as of the atom's charge, and a spectrum that is counted from the Fermi level would lie higher.", "The energies are the calculation's own, with no measured line to set their scale. In the supercell, the DFT code's search for a lower state of the electrons was off. Satellites, vibrations and surfaces are left out.", "The remaining notes are on the crystal's structure and ground state.", "A real form can lie above another if it is made at high pressure or temperature. DFT can also misrank two forms, as r²SCAN puts rutile above anatase, and hcp Co above bcc.", "The gap in r²SCAN is typically 20 to 30% too narrow, by our tests."], "caution": "The crystal's structure or ground state is in some doubt; see the notes after the results.", "values": {"binding_energy_from_the_valence_band_top_eV": 97.85, "counted_from": "the valence band's top"}, "structure": {"cell": {"a": 7.076, "b": 5.601, "c": 9.82}, "sites": [["Sr", "4c", 0.0038, 0.25, 0.1965], ["Sr", "4c", 0.3449, 0.25, 0.9253], ["Si", "4c", 0.2788, 0.25, 0.5795], ["O", "4c", 0.0072, 0.25, 0.9259], ["O", "4c", 0.1844, 0.25, 0.426], ["O", "8d", 0.1982, 0.012, 0.6549]], "relaxed_in": "r²SCAN", "starting_structure": "a calculated one from the Materials Project"}, "ground_state": {"method": "r²SCAN", "program": "dft", "energy_above_hull_meV_per_atom": 6, "magnetic_order": "none"}, "notes_on_the_results": {"notes": ["The same calculation in plain r²SCAN gives 100.35 eV. Part of that difference is the core's own, and alike in all of the element's crystals.", "The remaining notes are on the crystal's structure and ground state.", "The crystal lies 6 meV per atom above another structure of this formula, one from the Materials Project in space group P2_1/c."]}, "run_times": {"this_property": ["HSE06 single point (28 atoms, 16 k-points): 42 s on 16 vCPUs (AMD EPYC).", "r²SCAN DFPT permittivity and Born charges with their ground state (28 atoms, 24 k-points): 60 s on 16 vCPUs (AMD EPYC).", "pydefect, image-charge correction: 1 s on 4 vCPUs (Intel Xeon).", "HSE06 ΔSCF core-level binding energy from a ground state and a spin-polarised core-hole run (56 atoms, 8 k-points): 11 min on 16 vCPUs (AMD EPYC).", "r²SCAN single point (28 atoms, 16 k-points): 6 s on 4 vCPUs (AMD EPYC).", "r²SCAN ΔSCF core-level binding energy from a ground state and a spin-polarised core-hole run (56 atoms, 8 k-points): 68 s on 16 vCPUs (Intel Xeon).", "Together these used 3.8 vCPU-hours."]}}